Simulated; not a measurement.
{"formula": "Ca3Cu4Zn2", "space_group": "C2/m", "property": "plasma frequency and Fermi velocity", "method": {"name": "r²SCAN", "program": "The DFT code and BoltzTraP2 26.3.1", "known_error": "In our tests on 28 metals, its plasma frequencies missed the measured ones by 13% in the median and were mostly too high, most of all in the magnets Fe and FeSn, at 1.7 and 2.6 times the measured."}, "notes": ["BoltzTraP2 interpolated the bands from 7281 irreducible k-points. The sums over the Fermi surface are at 300 K, without spin–orbit coupling. The plasma frequency is Drude's, unscreened. All electrons are taken to have one mean free path λ, which isn't calculated. Correlations that make electrons heavier are left out."], "values": {"plasma_frequency_eV": 4.69, "rms_fermi_velocity_1e5_m_per_s": 5.67, "resistivity_times_mean_free_path_1e-16_ohm_m2": 13.8, "lowest_plasma_frequency_eV": 3.1, "highest_plasma_frequency_eV": 5.7, "resistivity_times_mean_free_path_along_best_axis_1e-16_ohm_m2": 10.1, "resistivity_times_mean_free_path_along_worst_axis_1e-16_ohm_m2": 27.1}, "structure": {"cell": {"a": 10.313, "b": 4.248, "c": 8.266, "beta": 102.03}, "sites": [["Ca", "2a", 0, 0, 0], ["Ca", "4i", 0.3777, 0, 0.6197], ["Cu", "4i", 0.087, 0, 0.6368], ["Cu", "4i", 0.2561, 0, 0.917], ["Zn", "4i", 0.3165, 0, 0.2237]], "relaxed_in": "r²SCAN", "starting_structure": "a calculated one from the Open Quantum Materials Database"}, "ground_state": {"method": "r²SCAN", "program": "dft", "energy_above_hull_meV_per_atom": 0, "magnetic_order": "none"}, "notes_on_the_results": {"notes": ["The plasma frequency is 5.70 eV along b, 4.90 at 15° from the normal to the ab plane and 3.10 at 15° from a, with a root mean square of 4.69. On their own k-mesh, these sums have 0.52 states per eV and atom at the Fermi level.", "The resistivity times λ is 10.1 × 10⁻¹⁶ Ω m² along b, 12.3 at 15° from the normal to the ab plane and 27.1 at 15° from a, with a harmonic mean of 13.8."]}, "run_times": {"this_property": ["r²SCAN single point with band energies, 15 runs (9 atoms, 240 k-points): from 13 s (bands at 128 k-points) to 39 s (bands at 1,214 k-points) on 16 vCPUs (AMD EPYC), summing to 6.1 min.", "BoltzTraP2, band interpolation and Boltzmann transport, 4 runs (9 atoms, 6 bands): from 6 s (128 irreducible k-points) to 32 s (2,664 irreducible k-points) on 4 vCPUs (Intel Xeon), summing to 53 s.", "BoltzTraP2, band interpolation and Boltzmann transport (9 atoms, 6 bands, 7,281 irreducible k-points): 3.4 min on 32 vCPUs (AMD EPYC).", "Together these used 3.5 vCPU-hours."]}}